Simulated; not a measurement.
{"formula": "Ag3TaTe4", "space_group": "P-43m", "property": "orbital make-up of the electronic states", "method": {"name": "r²SCAN+rVV10, with Löwdin's projections of the states", "program": "our DFT code", "known_error": "In our tests on 61 crystals, our DFT code and VASP agreed within 0.05 eV on a centre and 1 point on a share nine times in ten, but another choice of orbitals often changes a share by 10 to 60% of itself, and typically moves a centre by 0.1 eV, or by 0.3 for an early metal's d and 0.7 for a metal's p."}, "notes": ["Our DFT code projects the states on free atoms' orbitals, made orthogonal by Löwdin's method, and our own script averages over energy, so counts and shares are approximate.", "A shell's centre is the mean energy of the middle 80% of its filled states, over all its element's atoms, and its marks are the means around their 10% and 90% points. Its count includes its share of the bonds, so a formally empty shell has one too.", "Energies are from the valence-band top, and states are counted down to −12 eV, or −17 for Ta 5d, Te 5s and Te 5p. A shell may have gaps between its marks, so its centre is a mean and needn't be a level. Weight in a distant band can pull a mark far out, and the centre too.", "The shares of the highest filled and the lowest empty state are means over any states that are degenerate with them. Those within 0.3 eV can differ, since a flatter band nearby can outweigh that state.", "The rest of the states lies in shells that aren't named, such as most elements' outer s, or in no orbital, as between the atoms. Most metals' empty p shells aren't projected on, so their neighbours' counts and shares take in part of that weight.", "These states are calculated without spin–orbit coupling, which would split Ta 5d and Te 5p.", "The remaining notes are on the crystal's structure and ground state.", "r²SCAN+rVV10 puts Cu's and Ag's filled d levels too high, so such a compound's gap is typically 0.6 to 1.1 eV too narrow, and can close.", "With spin–orbit coupling a gap in r²SCAN+rVV10 is usually too narrow, so it needn't be nearer the real one than the gap without."], "values": {"filled_shells": {"Ag 4d": {"electrons_per_atom": 9.8, "centre_eV": -4.41, "lower_mark_eV": -5.1, "upper_mark_eV": -2.6}, "Ta 5d": {"electrons_per_atom": 4.0, "centre_eV": -2.5, "lower_mark_eV": null, "upper_mark_eV": -1.1}, "Te 5s": {"electrons_per_atom": 1.8, "centre_eV": -11.23, "lower_mark_eV": -11.7, "upper_mark_eV": -7.1}, "Te 5p": {"electrons_per_atom": 4.5, "centre_eV": -2.64, "lower_mark_eV": -5.0, "upper_mark_eV": -0.6}}, "shares_within_0.3_eV_of_the_valence_band_top_percent": {"Te 5p": 80, "Ag 4d": 16, "the rest": 3}, "shares_within_0.3_eV_of_the_conduction_band_bottom_percent": {"Ta 5d": 57, "Te 5p": 26, "Ag 4d": 5, "Te 5s": 2, "the rest": 10}, "shares_of_the_highest_filled_state_percent": {"Te 5p": 80, "Ag 4d": 17, "the rest": 3}, "shares_of_the_lowest_empty_state_percent": {"Ta 5d": 59, "Te 5p": 24, "Ag 4d": 5, "Te 5s": 2, "the rest": 10}}, "structure": {"cell": {"a": 6.352}, "sites": [["Ag", "3c", 0, 0.5, 0.5], ["Ta", "1b", 0.5, 0.5, 0.5], ["Te", "4e", 0.2548, 0.2548, 0.2548]], "relaxed_in": "r²SCAN+rVV10", "starting_structure": "a calculated one, made by putting other elements into a structure from the Materials Project or the Crystallography Open Database and relaxing it with the learned potential PET-OMat"}, "ground_state": {"method": "r²SCAN+rVV10", "program": "our DFT code", "energy_above_hull_meV_per_atom": 0, "magnetic_order": "none"}, "notes_on_the_results": {"notes": ["Part of Ta 5d lies far down, among the s bands, which pull its lower mark down to −6.6 eV, so that isn't given as a value.", "The remaining notes are on the crystal's structure and ground state.", "The crystal's relaxation began in space group Cmm2 with 8 atoms in the primitive cell, and ended within 0.03 Å of the higher symmetry of space group P-43m."]}, "run_times": {"this_property": ["Our DFT code, r²SCAN+rVV10 single point with density of states (8 atoms, 4×4×4 k-mesh, 9×9×9 k-mesh for the density of states): 29 s on 16 vCPUs (AMD EPYC)."]}}